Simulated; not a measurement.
{"formula": "Sr2ScPd7P3", "space_group": "I-4m2", "property": "relaxed structure and formation energy", "method": {"name": "r²SCAN", "program": "dft", "known_error": "On compounds other than oxides and halides in our tests, it missed measured formation enthalpies by 0.06 eV per atom and volumes by 1.6% on average. Its competing phases and elements may have used any of our builds. Put on one zero, their energies agreed within 0.13 meV per atom in nine of ten, but about one magnetic run in fifty ended in another state."}, "notes": ["A learned potential took the relaxation's first steps, and DFT finished it. No distortion of lower symmetry was looked for, except any that an order of spins or orbitals brings, so the crystal may be unstable against one.", "The hull is built from a list of measured and predicted phases of these elements, in the same method. Most of those were relaxed by a learned potential and then loosely by DFT, which in a few left the potential's cell as it was.", "In our tests the cohesive energies of 22 transition metals missed by 0.4 eV per atom on average, and a compound carries its elements' errors in proportion.", "The states at the Fermi level are averaged over about 0.1 eV.", "A label such as Pd1 counts that element's sites, in the structure's order.", "Our list of phases has no other structure of this formula, so none was compared."], "values": {"formation_energy_eV_per_atom": -0.955, "energy_above_hull_meV_per_atom": 15, "cohesive_energy_eV_per_atom": 4.53, "band_gap_eV": 0.0, "states_at_fermi_level_per_eV_per_atom": 0.35, "unenhanced_sommerfeld_coefficient_mJ_per_K2_per_mol_of_atoms": 0.82, "density_g_per_cm3": 7.56, "volume_Å3_per_atom": 17.87, "magnetic_order": "none", "dimensions_of_bonding": 3, "is_polar": false, "nearest_neighbours_Å": {"Pd–P": 2.36, "Pd–Pd": 2.81, "Sc–Pd": 2.81, "Sr–P": 3.09}, "neighbours": {"Sr": "6 P (2 at 3.09 and 4 at 3.19 Å) and 4 Pd at 3.16 Å [SrP₆ trigonal prism]", "Sc": "12 Pd (4 at 2.81, 4 at 2.82 and 4 at 2.94 Å) [cuboctahedron]", "Pd1": "8 Pd (4 at 2.81 and 4 at 2.82 Å) and 4 Sc at 2.94 Å", "Pd2": "3 P (2 at 2.36 and 1 at 2.41 Å) [PdP₃ trigonal plane]", "Pd3 and Pd4": "2 P at 2.44 to 2.45 Å (116 to 117° apart), 2 Sc at 2.81 to 2.82 Å and 6 Pd at 2.81 to 2.94 Å", "P1": "4 Pd at 2.36 Å and 4 Sr at 3.09 Å", "P2": "5 Pd (1 at 2.41, 2 at 2.44 and 2 at 2.45 Å) and 4 Sr at 3.19 Å"}, "lowest_mixture_of_other_formulas": [{"formula": "SrPd3P", "space_group": "I4_1md", "share_of_atoms": 0.769, "formation_energy_eV_per_atom": -0.86, "structure_is_from": "OQMD"}, {"formula": "ScPdP", "space_group": "Pnma", "share_of_atoms": 0.231, "formation_energy_eV_per_atom": -1.335, "structure_is_by_analogy": true}], "energy_above_that_mixture_meV_per_atom": 15}, "structure": {"cell": {"a": 4.159, "c": 26.859}, "sites": [["Sr", "4e", 0, 0, 0.1648], ["Sc", "2a", 0, 0, 0], ["Pd", "2b", 0, 0, 0.5], ["Pd", "4e", 0, 0, 0.2916], ["Pd", "4f", 0, 0.5, 0.0701], ["Pd", "4f", 0, 0.5, 0.5712], ["P", "2c", 0, 0.5, 0.25], ["P", "4e", 0, 0, 0.3815]], "relaxed_in": "r²SCAN", "before_relaxation": {"source": "a calculated one, made by putting other elements into a structure from the Materials Project or the Crystallography Open Database and relaxing it with the learned potential PET-OMat", "space_group": "I-4m2", "cell": {"a": 4.196, "c": 26.963}, "sites": [["Sr", "4e", 0, 0, 0.1657], ["Sc", "2a", 0, 0, 0], ["Pd", "2b", 0, 0, 0.5], ["Pd", "4e", 0, 0, 0.2919], ["Pd", "4f", 0, 0.5, 0.071], ["Pd", "4f", 0, 0.5, 0.5716], ["P", "2c", 0, 0.5, 0.25], ["P", "4e", 0, 0, 0.3824]]}}, "notes_on_the_results": {"notes": ["Through its 6 P, Sr shares faces with 2 Sr, edges with 2 Sr and 9 Pd, and corners with 8 Sr (Sr–P–Sr 123 to 134°) and 10 Pd. Through its 3 P, Pd2 shares edges with 5 Sr, and corners with 2 Sr and 10 Pd (Pd–P–Pd 103 to 123°). Through their 2 P, Pd3 and Pd4 each share edges with 2 Sr, and corners with 4 Sr and 8 Pd (Pd–P–Pd 74 to 122°). That count leaves out Sc.", "The formation energy is relative to fcc Sr (ferromagnetic in r²SCAN, unlike the real metal; the moments lower that metal by about 8 meV per Sr atom), hcp Sc (ferromagnetic in r²SCAN, unlike the real metal; the moments lower that metal by about 40 meV per Sc atom), fcc Pd (ferromagnetic in r²SCAN, unlike the real metal; the moments lower that metal by about 10 meV per Pd atom) and black P (measured enthalpies usually start from red P or else from white P, which lies higher).", "No lower state came from starting with parallel spins."]}, "run_times": {"relaxation_and_ground_state": ["The learned potential PET-MAD, first guess at the structure, which DFT may not use (13 atoms): 10 s on 4 vCPUs (Intel Xeon).", "r²SCAN single point, 5 runs (13 atoms): from 13 s (144 k-points, light settings) to 27 s (400 k-points) on 4 vCPUs (AMD EPYC), summing to 1.7 min.", "r²SCAN relaxation (13 atoms, 243 k-points, 6 steps): 18 s on 16 vCPUs (AMD EPYC).", "r²SCAN single point with band energies (13 atoms, 200 k-points, bands at 106 k-points): 18 s on 16 vCPUs (AMD EPYC).", "Together these used 17 vCPU-minutes."]}}